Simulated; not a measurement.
{"formula": "Tl2Ge3Br8", "space_group": "C2/m", "property": "effective masses", "method": {"name": "r²SCAN+rVV10 without spin–orbit coupling or phonons, as the bare bands' conductivity masses, averaged over each edge's carriers at 300 K", "program": "The DFT code and BoltzTraP2 26.3.1", "known_error": "In our tests against HSE06 with spin–orbit coupling, r²SCAN's mean masses were 8% off for the electrons of 12 semiconductors and 13% off for the holes of nine, which were mostly too light."}, "notes": ["A carrier's mass is the harmonic mean over directions.", "The distance to the next band is the least at one k-point, among the states within 0.1 eV of the edge.", "Spin–orbit coupling on its heavy atoms can change the masses markedly.", "Coordinates of k are in the reciprocal axes of the conventional cell.", "The remaining notes are on the crystal's structure and ground state.", "Without spin–orbit coupling, the gap in r²SCAN+rVV10 of a halide of Tl or Pb is typically about 10% too narrow."], "values": {"electron_mass_mₑ": 0.62, "electron_masses_by_direction_mₑ": {"along b": 0.42, "at 18° from [101]": 0.71, "at 24° from [10−1]": 0.99}, "electron_density_of_states_mass_mₑ": 0.73, "effective_density_of_conduction_states_at_300_K_per_cm3": 1.6e+19, "conduction_bottom_at": "zone-boundary point k = (1, 0, 0)", "distance_to_the_next_conduction_band_eV": 0.34, "hole_mass_mₑ": 0.7, "hole_masses_by_direction_mₑ": {"at 25° from the normal to the ab plane": 0.3, "at 4° from [10−1]": 2.0, "along b": 2.1}, "hole_density_of_states_mass_mₑ": 1.0, "effective_density_of_valence_states_at_300_K_per_cm3": 2.5e+19, "valence_top_at": "Γ", "distance_to_the_next_valence_band_eV": 0.46}, "structure": {"cell": {"a": 15.786, "b": 7.978, "c": 7.181, "beta": 107.15}, "sites": [["Tl", "4i", 0.2541, 0, 0.8231], ["Ge", "2a", 0, 0, 0], ["Ge", "4h", 0, 0.2581, 0.5], ["Br", "4i", 0.1143, 0, 0.3825], ["Br", "4i", 0.3931, 0, 0.5578], ["Br", "8j", 0.1014, 0.249, 0.8926]], "relaxed_in": "r²SCAN+rVV10", "starting_structure": "a calculated one from the Alexandria database"}, "ground_state": {"method": "r²SCAN+rVV10", "program": "dft", "energy_above_hull_meV_per_atom": 55, "magnetic_order": "none"}, "run_times": {"this_property": ["r²SCAN+rVV10 single point with band energies, 6 runs (13 atoms, 24 k-points): from 6 s (bands at 40 k-points) to 95 s (bands at 320 k-points) on 16 vCPUs, summing to 3.0 min.", "BoltzTraP2, band interpolation and Boltzmann transport (13 atoms, 5 bands, 792 irreducible k-points): 19 s on 4 vCPUs (Intel Xeon).", "Together these used 50 vCPU-minutes."]}}